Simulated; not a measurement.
{"formula": "Mg6CoMnO8", "space_group": "P4/mmm", "property": "dielectric response", "method": {"name": "r²SCAN+U (U = 2.3 eV on Co and 1.7 eV on Mn) finite displacements for the vibrations and the Born charges, by forces and Berry phases, and HSE06 perturbation theory for the electronic permittivity, at 0 K, in its magnetic order and averaged over that order's domains", "program": "dft", "known_error": "In our tests of this method on magnetic insulators in which HSE06 gave a value, most of them with a U, the electronic permittivity was typically 5% from the measured one (12 crystals, whose mean errors reached 10%), and the static one typically 7% (15, many measured at room temperature, whose mean errors reached 21%)."}, "notes": ["Perturbation theory here doesn't take r²SCAN with spin, so the electronic permittivity is HSE06's, on the same structure.", "The indices and the reflectance, at normal incidence, hold well below the gap and above the vibrations, and the polarisability is by Clausius and Mossotti's relation. A single permittivity is a mean over directions, and the single index and the reflectance follow from the mean electronic permittivity. The principal indices are listed lowest first, and the birefringence is their spread.", "Tensors have x along a and y in the plane of a and b, and a Born tensor is that of the atom at its site's listed position, with a row for each direction of the field. An element's sites are numbered in the structure's order.", "The listed frequencies are harmonic, at Γ and transverse, with each degenerate set given once. Stability away from Γ wasn't calculated.", "The remaining notes are on the crystal's structure and ground state.", "In our tests on oxides, the gap in r²SCAN with a U missed measured ones by 0.5 eV on average, and was about as often too wide as too narrow.", "r²SCAN+U can choose the wrong magnetic order, or give one to a crystal that really has none."], "caution": "The crystal's structure or ground state is in some doubt; see the notes after the results.", "structure": {"cell": {"a": 4.25, "c": 8.493}, "sites": [["Mg", "1a", 0, 0, 0], ["Mg", "1b", 0, 0, 0.5], ["Mg", "4i", 0, 0.5, 0.2472], ["Co", "1c", 0.5, 0.5, 0], ["Mn", "1d", 0.5, 0.5, 0.5], ["O", "2e", 0, 0.5, 0.5], ["O", "2f", 0, 0.5, 0], ["O", "2g", 0, 0, 0.2499], ["O", "2h", 0.5, 0.5, 0.2449]], "relaxed_in": "r²SCAN+U (U = 2.3 eV on Co and 1.7 eV on Mn)", "starting_structure": "a calculated one from the Materials Project"}, "values": {"static_permittivity": 11.3, "electronic_permittivity": 3.46, "ionic_permittivity": 7.82, "refractive_index": 1.86, "principal_refractive_indices": [1.856, 1.856, 1.869], "birefringence": 0.013, "reflectance_below_the_gap": 0.091, "electronic_polarisability_Å3_per_formula_unit": 16.5, "static_permittivity_tensor": [[11.2, 0, 0], [0, 11.2, 0], [0, 0, 11.4]], "electronic_permittivity_tensor": [[3.45, 0, 0], [0, 3.45, 0], [0, 0, 3.49]], "born_charges_e": [{"site": "Mg1", "mean": 2.02, "tensor": [[2.04, 0, 0], [0, 2.04, 0], [0, 0, 1.98]]}, {"site": "Mg2", "mean": 2.02, "tensor": [[2.04, 0, 0], [0, 2.04, 0], [0, 0, 1.98]]}, {"site": "Mg3", "mean": 2.02, "tensor": [[2.04, 0, 0], [0, 1.98, 0], [0, 0, 2.04]]}, {"site": "Co", "mean": 2.09, "tensor": [[2.07, 0, 0], [0, 2.07, 0], [0, 0, 2.13]]}, {"site": "Mn", "mean": 2.31, "tensor": [[2.31, 0, 0], [0, 2.31, 0], [0, 0, 2.3]]}, {"site": "O1", "mean": -2.13, "tensor": [[-2.55, 0, 0], [0, -1.91, 0], [0, 0, -1.93]]}, {"site": "O2", "mean": -2.05, "tensor": [[-2.54, 0, 0], [0, -1.82, 0], [0, 0, -1.8]]}, {"site": "O3", "mean": -1.98}, {"site": "O4", "mean": -2.1, "tensor": [[-1.86, 0, 0], [0, -1.86, 0], [0, 0, -2.56]]}], "infrared_active_frequencies_cm-1": [161, 216, 218, 245, 275, 309, 311, 365, 368, 387, 390, 395, 412, 437, 443, 488, 524, 528, 558], "permittivity_that_each_adds": [0.02, 0.06, 0.05, 0.01, 0.0, 0.21, 0.01, 4.37, 1.95, 0.47, 0.28, 0.04, 0.0, 0.09, 0.06, 0.01, 0.06, 0.12, 0.0], "other_optical_frequencies_cm-1": [205, 275, 313, 322, 360, 375, 386, 443, 448, 473, 615], "highest_polar_longitudinal_frequency_cm-1": 678}, "ground_state": {"method": "r²SCAN+U", "program": "dft", "energy_above_hull_meV_per_atom": 16, "magnetic_order": "antiferromagnetic"}, "notes_on_the_results": {"notes": ["Of the 7.82 that the ions add to the mean permittivity, 4.37 comes from the vibration at 365 cm⁻¹ (kinetic energy 56% O and 40% Mg) and 1.95 from that at 368 cm⁻¹ (51% O and 45% Mg). The lowest vibration that adds 0.1 or more is at 309 cm⁻¹ (74% Mg and 25% O), and adds 0.21. The polar vibrations' mean frequency, weighted by what each adds and taken over inverse squares, is 367 cm⁻¹.", "The lowest optical vibration's kinetic energy is 39% Mn, 35% Co, 14% O and 12% Mg, and the highest one's 75% O and 25% Mg.", "The structure's symmetry forbids piezoelectricity.", "A comparison in PBEsol, with a U of 3.32 eV on Co and 3.9 eV on Mn, on the crystal relaxed again, gave no result. One of its runs stopped before its end. That relaxation, and any run in PBEsol with phonons or Berry phases, count in this record's times, but not in its values.", "The remaining notes are on the crystal's structure and ground state.", "The lowest calculated mixture of competing phases rests on the fitted energy of Co, with which that metal's compounds are usually off by 0.1 eV for each of its atoms, and seldom by over 0.3. Alloys and other metal-rich compounds of Co are left out in r²SCAN+U, and one of them might lower the mixture."]}, "run_times": {"this_property": ["r²SCAN+U finite-difference Γ-point phonons with their ground state (32 atoms, 60 k-points, spin-polarised): 30 min on 16 vCPUs (Intel Xeon).", "r²SCAN+U single point with Berry-phase polarisation, 29 runs (32 atoms, 100 k-points, spin-polarised): 22 s to 4.0 min each on 16 vCPUs, summing to 46 min.", "HSE06 single point (32 atoms, 18 k-points, spin-polarised): 7.0 min on 16 vCPUs (Intel Xeon).", "HSE06 DFPT permittivity and Born charges with their ground state (32 atoms, 18 k-points, further k-points of its own for the field's response, spin-polarised): 7.9 min on 32 vCPUs (Intel Xeon).", "PBEsol+U single point, 2 runs (32 atoms, 36 k-points, spin-polarised): 39 to 41 s each on 4 vCPUs (AMD EPYC).", "PBEsol+U search for the lowest filling of the orbitals (32 atoms, 8 k-points, spin-polarised, light settings): 3.2 min on 4 vCPUs (AMD EPYC).", "PBEsol+U relaxation, 2 runs (32 atoms, spin-polarised): 19 s (108 k-points, 2 steps) and 34 s (36 k-points, 6 steps) on 16 vCPUs.", "PBEsol+U single point with band energies, 2 runs (32 atoms, 108 k-points, spin-polarised): 24 s (bands at 31 k-points) and 30 s (bands at 96 k-points) on 16 vCPUs (AMD EPYC).", "PBEsol+U DFPT Γ-point phonons, permittivity and Born charges with their ground state, unfinished (32 atoms, 60 k-points, spin-polarised): 90 min on 16 vCPUs (Intel Xeon).", "Together these used 51 vCPU-hours."]}}